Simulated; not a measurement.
{"formula": "Ni3Rh3Ga", "space_group": "R-3", "property": "plasma frequency and Fermi velocity", "method": {"name": "r²SCAN", "program": "The DFT code and BoltzTraP2 26.3.1", "known_error": "In our tests on 28 metals, its plasma frequencies missed the measured ones by 13% in the median and were mostly too high, most of all in the magnets Fe and FeSn, at 1.7 and 2.6 times the measured."}, "notes": ["BoltzTraP2 interpolated the bands from 4586 irreducible k-points. The sums over the Fermi surface are at 300 K, without spin–orbit coupling. The plasma frequency is Drude's, unscreened. All electrons are taken to have one mean free path λ, which isn't calculated. Correlations that make electrons heavier are left out.", "These are the figures of the magnetic order that is given, and can change much with that order.", "The remaining notes are on the crystal's structure and ground state.", "r²SCAN can give a metal moments that are too large, or that the real one lacks, and can choose the wrong order."], "values": {"plasma_frequency_eV": 3.13, "rms_fermi_velocity_1e5_m_per_s": 2.22, "resistivity_times_mean_free_path_1e-16_ohm_m2": 14.1, "lowest_plasma_frequency_eV": 2.63, "highest_plasma_frequency_eV": 3.36, "resistivity_times_mean_free_path_along_best_axis_1e-16_ohm_m2": 13.2, "resistivity_times_mean_free_path_along_worst_axis_1e-16_ohm_m2": 16.1, "spin_polarisation_of_current_percent": 40}, "structure": {"cell": {"a": 6.871, "c": 12.868}, "sites": [["Ni", "18f", 0.0418, 0.2285, 0.4194], ["Rh", "18f", 0.0466, 0.2483, 0.918], ["Ga", "6c", 0, 0, 0.2516]], "relaxed_in": "r²SCAN", "starting_structure": "a calculated one from the Alexandria database"}, "ground_state": {"method": "r²SCAN", "program": "dft", "energy_above_hull_meV_per_atom": 95, "magnetic_order": "ferromagnetic"}, "notes_on_the_results": {"notes": ["The plasma frequency is 3.36 eV in the ab plane and 2.63 along c, with a root mean square of 3.13.", "The resistivity times λ is 13.2 × 10⁻¹⁶ Ω m² in the ab plane and 16.1 along c, with a harmonic mean of 14.1.", "The mean plasma frequency is 2.62 eV for the majority spin and 1.72 eV for the minority spin, which add in squares. In these sums the two spins have 0.22 and 0.74 states per eV and atom, with root-mean-square velocities of 3.91 and 1.38 × 10⁵ m/s. With one relaxation time, the current's spin polarisation is 40%, in favour of the majority spin."]}, "run_times": {"this_property": ["r²SCAN single point with band energies, 28 runs (14 atoms, 588 k-points, spin-polarised): from 55 s (bands at 86 k-points) to 3.4 min (bands at 320 k-points) on 16 vCPUs (Intel Xeon), summing to 43 min.", "BoltzTraP2, band interpolation and Boltzmann transport, 4 runs (14 atoms): from 6 s (19 bands, 86 irreducible k-points) to 34 s (21 bands, 1,784 irreducible k-points) on 4 vCPUs (AMD EPYC), summing to 66 s.", "BoltzTraP2, band interpolation and Boltzmann transport (14 atoms, 21 bands, 4,586 irreducible k-points): 98 s on 32 vCPUs (AMD EPYC).", "Together these used 12 vCPU-hours."]}}